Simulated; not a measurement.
{"formula": "CsInI4", "space_group": "P2_1/c", "property": "refractive index and optical absorption", "method": {"name": "r²SCAN+rVV10 by independent particles, moved to HSE06's gap, without excitons, local fields, phonons or spin–orbit coupling", "program": "dft", "known_error": "In our tests on 54 crystals with direct gaps over 1.2 eV, it missed the refractive index measured below the gap by 3% on average, while Abbe numbers were about a quarter too high, and absorption near the edge was often only half the measured."}, "notes": ["If p, d or f levels of I form a band edge, spin–orbit coupling mixes them, which can brighten a weak or forbidden transition, though not one that parity forbids, and can shrink the spread between polarisations.", "The onsets share the error of HSE06's gap. In our tests on 31 oxides and halides of Zn, Cd, Ga, In, Ge, Sn or Sb, HSE06's gap was nearly always narrower than the measured one, by 0.55 eV on average.", "Coordinates of k are in the reciprocal axes of the conventional cell.", "The remaining notes are on the crystal's structure and ground state.", "The gap of a halide in r²SCAN+rVV10 is typically 25 to 35% too narrow, by our tests.", "With spin–orbit coupling a gap in r²SCAN+rVV10 is usually too narrow, so it needn't be nearer the real one than the gap without."], "caution": "Some of these results are doubtful; see the notes after them.", "values": {"refractive_index_at_long_wavelengths": 1.99, "electronic_permittivity": 3.94, "refractive_index_at_589_nm": 2.07, "refractive_index_at_589_nm_by_polarisation": {"along a": 2.05, "perpendicular to the ab plane": 2.08, "along b": 2.08}, "birefringence_at_long_wavelengths": 0.028, "birefringence_at_589_nm": 0.03, "abbe_number": 14, "onset_of_direct_absorption_at_1_per_μm_eV": 3.24, "onset_above_band_gap_eV": 0.11, "onset_of_direct_absorption_at_10_per_μm_eV": 3.75, "direct_absorption_at_589_nm_per_μm": 0, "efficiency_of_an_ideal_solar_cell_0.5_μm_thick_by_direct_absorption_percent": 2.5}, "structure": {"cell": {"a": 7.273, "b": 18.591, "c": 8.446, "beta": 105.59}, "sites": [["Cs", "4e", 0.1861, 0.132, 0.2914], ["In", "4e", 0.188, 0.6273, 0.7957], ["I", "4e", 0.1971, 0.1555, 0.7935], ["I", "4e", 0.276, 0.5482, 0.0803], ["I", "4e", 0.2752, 0.5466, 0.5569], ["I", "4e", 0.3594, 0.7418, 0.3563]], "relaxed_in": "r²SCAN+rVV10", "starting_structure": "a measured one from the Crystallography Open Database"}, "ground_state": {"method": "r²SCAN+rVV10", "program": "dft", "energy_above_hull_meV_per_atom": 0, "magnetic_order": "none"}, "notes_on_the_results": {"notes": ["Every transition is moved up by 0.59 eV, which makes the least direct gap 3.15 eV, as in HSE06. The band gap in HSE06 is 3.13 eV, and without phonons nothing is absorbed between the two.", "The transition across r²SCAN+rVV10's least direct gap, at the zone-boundary point k = (0.5, 0, 0), is forbidden or nearly so: its Kane energy 2|p|²/m is under 0.01 eV. The first transition at that point whose mean Kane energy is 1 eV or more lies 0.72 eV higher.", "Some polarisation reaches 1 per μm at 3.19 eV, and at 3.50 eV all of them do, a spread of 0.31 eV. The first polarisation lies along c and the last along b, 90° apart.", "Up to 10 eV, the mean ε₂, smoothed by 0.1 eV, has peaks of 2.8 at 4.3 eV and 5.6 at 7.5 eV.", "Sunlight (AM1.5G) offers 1.2 mA/cm² above the band gap of 3.13 eV, of which a film 500 nm thick on a mirror, with no reflection at its front, absorbs 1.0. With only the radiative loss of a perfect absorber with that gap, a film's efficiency would be 2.5%.", "Spin–orbit coupling, which is left out, narrows the least direct gap by 0.21 eV, and may move the onsets by as much.", "The remaining notes are on the crystal's structure and ground state.", "The ground state's band edges weren't searched for again with spin–orbit coupling, so its gap with that may be too wide."]}, "run_times": {"this_property": ["HSE06 single point with band energies (24 atoms, 6 k-points, bands at 6 k-points): 54 s on 32 vCPUs (AMD EPYC).", "r²SCAN+rVV10 single point with independent-particle optics (24 atoms, 18 k-points, 359 bands, k·p interpolation between the k-points): 98 s on 16 vCPUs (AMD EPYC).", "r²SCAN+rVV10 single point with independent-particle optics (24 atoms, 18 k-points, 1 k-point for the optics, 67 empty bands): 49 s on 16 vCPUs (AMD EPYC).", "Together these used 68 vCPU-minutes."]}}